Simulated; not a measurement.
{"formula": "NiRhTe4", "space_group": "P2/m", "property": "one free layer's structure and bands, and the energy to peel it off the crystal", "method": {"name": "r²SCAN+rVV10", "program": "dft", "known_error": "In our tests its exfoliation energies lay within the wide scatter of measurements for three crystals and 35% under the one measurement for a fourth, and of gapless layers only graphene has been compared, whose work function it put 0.3 eV too low."}, "notes": ["Energies are for each Å² that the layer has in the crystal.", "The layer's values leave out spin–orbit coupling.", "The shortest contact between the crystal's layers is Te–Te.", "The layer was relaxed with about 14 Å of vacuum between its images, keeping its symmetry, and wasn't tested for distortions or unstable vibrations. Its cell is converged to about 0.3% by its stress, with any steps made between relaxations in fixed cells.", "The space group and the ground state are the bulk crystal's, as are the sizes of the errors in the later notes, though their warnings about the method hold for the layer too."], "structure": {"free_layer": {"layer_group_in_its_standard_setting": "p2/m11", "cell": {"a": 3.741, "b": 6.501, "gamma": 90.0}, "columns": ["element", "x", "y", "height_Å"], "atoms": [["Ni", 0.0, 0.0, 0.0], ["Rh", 0.5, 0.5, 0.0], ["Te", 0.0, 0.6751, -1.475], ["Te", 0.5, 0.1574, -1.404], ["Te", 0.5, 0.8426, 1.404], ["Te", 0.0, 0.3249, 1.475]], "relaxed_in": "r²SCAN+rVV10"}, "bulk_crystal": {"cell": {"a": 5.296, "b": 3.915, "c": 6.767, "beta": 89.79}, "sites": [["Ni", "1a", 0, 0, 0], ["Rh", "1f", 0, 0.5, 0.5], ["Te", "2m", 0.2566, 0, 0.6687], ["Te", "2n", 0.2392, 0.5, 0.1592]], "relaxed_in": "r²SCAN+rVV10", "starting_structure": "a calculated one from the Alexandria database"}}, "values": {"exfoliation_energy_meV_per_Å2": 39.5, "exfoliation_energy_meV_per_atom": 175, "layer_band_gap_eV": 0.0, "layer_states_at_fermi_level_per_eV_per_atom": 0.33, "layer_work_function_eV": 5.02, "layer_magnetic_order": "none", "layer_thickness_between_outermost_nuclei_Å": 2.95, "layer_strain_when_freed_percent": {"least": -4.4, "greatest": -3.9}, "layer_spacing_in_the_crystal_Å": 5.3, "shortest_contact_between_layers_Å": 3.44}, "ground_state": {"method": "r²SCAN+rVV10", "program": "dft", "energy_above_hull_meV_per_atom": 4, "magnetic_order": "none"}, "run_times": {"this_property": ["r²SCAN+rVV10 single point, 15 runs (6 atoms): from 11 s to 32 s (both of those: 1,456 k-points) on 16 vCPUs, summing to 4.9 min.", "r²SCAN+rVV10 single point, 2 runs (6 atoms, cell with vacuum): 17 s (135 k-points) and 28 s (112 k-points) on 4 vCPUs (Intel Xeon).", "r²SCAN+rVV10 relaxation in a fixed cell, 8 runs (6 atoms, 112 k-points, cell with vacuum): from 11 s (4 steps) to 19 s (5 steps) on 16 vCPUs (Intel Xeon), summing to 2.0 min.", "r²SCAN+rVV10 single point with band energies (6 atoms, 135 k-points, bands at 161 k-points, cell with vacuum): 11 s on 16 vCPUs (Intel Xeon).", "Together these used 2.0 vCPU-hours."]}}